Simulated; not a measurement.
{"formula": "W3CrB4", "space_group": "Amm2", "property": "magnetic ground state among collinear orders", "method": {"name": "r²SCAN", "program": "dft", "known_error": "On metals of V to Ni other than oxides and halides in our tests, it told rightly whether a magnet has a net moment or is an antiferromagnet in 82 of 96, made strong magnets' net moments 14% too large on average, and gave moments to 13 of 22 that have no magnetic order. Its competing phases and elements may have used any of our builds. Put on one zero, their energies agreed within 0.13 meV per atom in nine of ten, but about one magnetic run in fifty ended in another state."}, "notes": ["The moments are spins alone, and a site's is that within a sphere whose radius is about 0.4 of its atom's shortest bond.", "A label such as W1 counts that element's sites, in the structure's order.", "The values with spin–orbit coupling rest on a further run, with no atom moved and the spins started along c. All the others leave it out.", "The polarisation is averaged over about 0.1 eV.", "Moments that are too large can reverse the polarisation's sign, as they do in iron.", "In our tests r²SCAN made most magnetic metals' net moments too large, a few by over half. A weak moment can be several times too large, and even a large one may not be real."], "caution": "Some of these results are doubtful; see the notes after them.", "structure": {"cell": {"a": 6.083, "b": 3.158, "c": 8.319}, "sites": [["W", "2a", 0, 0, 0], ["W", "4c", 0.2545, 0, 0.2899], ["Cr", "2b", 0.5, 0, 0.0035], ["B", "2a", 0, 0, 0.7069], ["B", "2b", 0.5, 0, 0.7016], ["B", "4c", 0.2582, 0, 0.5787]], "relaxed_in": "r²SCAN", "starting_structure": "a calculated one, made by putting other elements into a structure from the Materials Project or the Crystallography Open Database and relaxing it with the learned potential PET-OMat"}, "values": {"magnetic_order": "ferromagnetic", "kind_of_order_is_decided_in_this_method": true, "net_moment_μB_per_formula_unit": 1.87, "magnetisation_T": 0.27, "site_moments_μB": {"W1": -0.04, "Cr": 1.83}, "spin_polarisation_at_fermi_level_percent": 4, "with_spin_orbit": {"sizes_of_spin_moments_μB": {"Cr": 1.83}, "net_spin_moment_μB_per_formula_unit": 1.86}, "without_it_on_the_same_k_points": {"sizes_of_spin_moments_μB": {"Cr": 1.83}, "net_spin_moment_μB_per_formula_unit": 1.85}, "list_of_orders": [{"order": "parallel spins", "energy_meV_per_magnetic_atom": 0}, {"order": "spins opposed in none of the Cr–Cr pairs at 3.16 Å, none at 4.45 Å and all at 6.08 Å", "energy_meV_per_magnetic_atom": 7.4}, {"order": "spins opposed in none of the Cr–Cr pairs at 3.16 Å, all at 4.45 Å and none at 6.08 Å", "energy_meV_per_magnetic_atom": 34}, {"order": "spins opposed in half of the Cr–Cr pairs at 3.16 Å, 1/4 at 4.45 Å and none at 6.08 Å", "energy_meV_per_magnetic_atom": 41}, {"order": "spins opposed in all of the Cr–Cr pairs at 3.16 Å, half at 4.45 Å and none at 6.08 Å (1.4 μB on Cr)", "energy_meV_per_magnetic_atom": 86}]}, "ground_state": {"method": "r²SCAN", "program": "dft", "energy_above_hull_meV_per_atom": 0}, "notes_on_the_results": {"notes": ["By their coarse meshes of k-points, the list's energies can be several meV off.", "This is the lowest state found from 13 collinear starts. The list's distances and energies, per Cr, are from rougher runs with fewer k-points, on the structure relaxed from parallel spins. With the two compared states relaxed and with the full k-points, the best other state lies 10.4 meV per Cr higher. The list leaves out further states, from +70 up."]}}